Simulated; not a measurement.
{"formula": "Cs2AgBaCl5", "space_group": "Cmc2_1", "property": "spin–orbit splittings at the band edges", "method": {"name": "r²SCAN with spin–orbit coupling", "program": "dft", "known_error": "In our tests on 11 semiconductors with no atom heavier than tellurium, r²SCAN's split-off energies were typically 5% under the measured ones (in Carrier and Wei, arXiv:cond-mat/0403409), while its gaps are usually too narrow, and its spin splittings have had only one test against measurement (Sakano et al., arXiv:1205.3005)."}, "notes": ["The bands, and so the gap, were made self-consistent with spin–orbit coupling, with no atom moved.", "Coordinates of k are in the reciprocal axes of the conventional cell.", "The remaining notes are on the crystal's structure and ground state.", "r²SCAN+rVV10 puts Cu's and Ag's filled d levels too high, so such a compound's gap is typically 1 to 2 eV too narrow, and can close."], "caution": "Some of these results are doubtful; see the notes after them.", "values": {"r²SCAN_gap_without_the_coupling_eV": 3.55, "r²SCAN_gap_with_the_coupling_eV": 3.5, "valence_top_at": "near k = (0.03, 0.03, 0)", "conduction_bottom_at": "Γ", "valence_spin_splitting_meV": 23, "valence_spin_splitting_coefficient_α_eV_Å": 0.31, "conduction_spin_splitting_meV": 0, "conduction_spin_splitting_coefficient_α_eV_Å": "under 0.05"}, "structure": {"cell": {"a": 4.627, "b": 18.864, "c": 13.852}, "sites": [["Cs", "4a", 0, 0.1084, 0], ["Cs", "4a", 0, 0.1312, 0.3526], ["Ag", "4a", 0, 0.4697, 0.2679], ["Ba", "4a", 0, 0.1866, 0.6614], ["Cl", "4a", 0, 0.0238, 0.6862], ["Cl", "4a", 0, 0.2938, 0.0204], ["Cl", "4a", 0, 0.3228, 0.31], ["Cl", "4a", 0, 0.3446, 0.6758], ["Cl", "4a", 0, 0.4847, 0.9383]], "relaxed_in": "r²SCAN+rVV10", "starting_structure": "a calculated one from the Alexandria database"}, "ground_state": {"method": "r²SCAN+rVV10", "program": "dft", "energy_above_hull_meV_per_atom": 53, "magnetic_order": "none"}, "notes_on_the_results": {"notes": ["Without the coupling, the valence edge at Γ has three levels within 204 meV. With it, the second pair of levels there lies 168 meV lower than the first, and the third 252 meV lower. The closest fit to one threefold level has a split-off energy of 107 meV. That doesn't count as a value, since without the coupling another level lies only 90 meV beyond them, and may be among those pairs.", "Without the coupling, the conduction edge isn't a threefold level that lies clear of the other bands, so it gets no split-off energy.", "Spins at the valence edge: the band's two branches lie 23 meV apart. The edge lies 0.039 Å⁻¹ from Γ, where time reversal makes them meet, and 7.2 meV higher than the band there. Near Γ they part by 2αk, with a linear coefficient α of 0.31 eV Å along [1 0 0] and next to nothing across it. The spins keep mostly to one axis, along [0 1 0]. Their component along it makes up 100% of their squared length, with each direction of k weighted by its splitting squared. Rashba's pattern makes up 50% of the spins' squared length, with the same weights.", "Spins at the conduction edge: the band's two branches lie within 1 meV of each other. Near Γ they have no splitting that is linear in k, or one with a coefficient under 0.05 eV Å. The fit gives about 0.033, which is too small to be resolved here.", "The remaining notes are on the crystal's structure and ground state.", "The crystal's relaxation moved far from the starting structure."]}, "run_times": {"this_property": ["r²SCAN single point, 2 runs (18 atoms): 12 s (20 k-points) and 24 s (80 k-points) on 4 vCPUs (AMD EPYC).", "r²SCAN single point with band energies (18 atoms, 20 k-points, bands at 54 k-points): 13 s on 16 vCPUs (AMD EPYC).", "r²SCAN single point with band energies (18 atoms, 20 k-points, bands at 5 k-points): 12 s on 4 vCPUs (AMD EPYC).", "r²SCAN+SOC single point with band energies (18 atoms, 20 k-points, with a search for the band edges over many further k-points): 2.3 min on 16 vCPUs (Intel Xeon).", "Together these used 44 vCPU-minutes."]}}